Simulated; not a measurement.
{"formula": "Sm", "space_group": "P6_3/mmc", "property": "plasma frequency and Fermi velocity", "method": {"name": "r²SCAN", "program": "Our DFT code and BoltzTraP2 26.3.1", "known_error": "In our tests on 28 metals, its plasma frequencies missed the measured ones by 13% in the median and were mostly too high, most of all in the magnets Fe and FeSn, at 1.7 and 2.6 times the measured."}, "notes": ["BoltzTraP2 interpolated the bands from 184 irreducible k-points. The sums over the Fermi surface are at 300 K, without spin–orbit coupling. The plasma frequency is Drude's, unscreened. All electrons are taken to have one mean free path λ, which isn't calculated. Correlations that make electrons heavier are left out.", "These are the figures of the magnetic order that is given, and can change much with that order.", "The remaining notes are on the crystal's structure and ground state.", "Sm is calculated as trivalent, with its 4f electrons held in the core, so their moment and levels are left out. Its PAW file is pslibrary's, regenerated with an added f projector that was set by agreement with VASP."], "caution": "The crystal's structure or ground state is in some doubt; see the notes after the results.", "values": {"plasma_frequency_eV": 3.31, "rms_fermi_velocity_1e5_m_per_s": 3.49, "resistivity_times_mean_free_path_1e-16_ohm_m2": 17.0, "lowest_plasma_frequency_eV": 3.24, "highest_plasma_frequency_eV": 3.34, "resistivity_times_mean_free_path_along_best_axis_1e-16_ohm_m2": 16.0, "resistivity_times_mean_free_path_along_worst_axis_1e-16_ohm_m2": 17.6}, "structure": {"cell": {"a": 3.703, "c": 5.861}, "sites": [["Sm", "2c", "1/3", "2/3", 0.25]], "relaxed_in": "r²SCAN", "starting_structure": "a calculated one from the Materials Project"}, "ground_state": {"method": "r²SCAN", "program": "our DFT code", "energy_above_hull_meV_per_atom": 0, "magnetic_order_without_4f_moments": "antiferromagnetic"}, "notes_on_the_results": {"notes": ["The plasma frequency is 3.34 eV in the ab plane and 3.24 along c, with a root mean square of 3.31. On their own k-mesh, these sums have 1.20 states per eV and atom at the Fermi level.", "The resistivity times λ is 17.6 × 10⁻¹⁶ Ω m² in the ab plane and 16.0 along c, with a harmonic mean of 17.0.", "The remaining notes are on the crystal's structure and ground state.", "DFT often gives a metal weak moments, outside its 4f shells, that the real one lacks, so this one's may not be real. In the real crystal, ordered 4f spins can induce such weak moments, and set their order."]}, "run_times": {"this_property": ["Our DFT code, r²SCAN single point with band energies, 3 runs (4 atoms, 1,944 k-points, spin-polarised): from 26 s (bands at 77 k-points) to 43 s (bands at 320 k-points) on 16 vCPUs (Intel Xeon), summing to 1.7 min.", "BoltzTraP2, band interpolation and Boltzmann transport, 2 runs (4 atoms, 8 bands): 4 s (77 irreducible k-points) and 4 s (184 irreducible k-points) on 4 vCPUs (AMD EPYC).", "Together these used 27 vCPU-minutes."]}}